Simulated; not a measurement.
{"material": "amorphous Ni₆₉Si₁₉Mg₁₂", "family": "amorphous metals", "design": {"base": "Ni", "second": "Mg", "second_percent": 12, "third": "Si", "third_percent": 19, "fourth": null, "fourth_percent": 0}, "nominal_atomic_percent": {"Mg": 12.0, "Ni": 69.0, "Si": 19.0}, "method": "One cell of this glass, which learned potentials quenched from the melt and DFT then relaxed. One cell's values scatter about the glass's. So fast a quench leaves more disorder than a real glass has, and the composition may really crystallise or unmix. VASP then calculated the cells in r²SCAN at one k-point, without spin. A cell counts as relaxed if no force is over 0.15 eV/Å. For the moduli, our DFT code relaxed the atoms of this cell further, to a tolerance of 0.01 eV/Å, in r²SCAN at one k-point, at VASP's volume and with spin treated as in VASP. No atom moved by more than 0.12 Å. Our DFT code then relaxed the atoms again under each of six strains, at ±1%. A cell gives no moduli if an atom then moves by over 0.15 Å. One k-point is coarse for a metal, so a finer mesh could move the moduli either way. The moduli are Voigt's averages, an upper bound. Neighbours are counted within the mean of their solid-angle shells, and their means are over the atoms. The mean bond length averages each kind of bond's median. The formation energy is from the elements' crystals and molecules, whose runs had their own cutoff and k-meshes, with no correction.", "check_against_measurements": {"summary": "Against measurements on amorphous metals, this method's mean error, and its root-mean-square error in a change, were: density 3% high and 9% (31 cases); Young's modulus 9% low and 17% (58 cases, and 2 with no value). Over amorphous materials of all sorts, they were 1% high and 2% for 50 bond lengths, and 1% high and 13% for 53 coordination numbers. No formation energy or thermal conductivity was compared. Magnetisations were compared almost only for alloys rich in Fe, Co and Ni. The spins start parallel, so a dilute alloy can keep a moment here and really be no ferromagnet, as Co₄₅Y₅₅ did, with 0.12 T. Moduli for which DFT relaxed the atoms under strain, as here, weren't compared with measurements. In those that were, a learned potential proposed how the atoms shift, which relaxes them less fully, and so gives stiffer values. So this record's method is probably further below measured moduli, on average, than that comparison shows.", "properties": {"density": {"bar": "missed, with an error in a change of 9%, against a bar of 5.5% and 80% for predicting no change", "least_change_taken_as_resolved": "10%"}, "Young's modulus": {"bar": "unchecked", "least_change_taken_as_resolved": "22%"}}}, "atoms_in_the_cell": {"Mg": 12, "Ni": 69, "Si": 19}, "density_g_per_cm3": 7.003, "youngs_modulus_gpa": 133.37, "mean_coordination": 12.06, "mean_bond_length_angstrom": 2.529, "formation_energy_ev_per_atom": -0.276, "bulk_modulus_gpa": 170.436, "shear_modulus_gpa": 48.69, "failures": [], "structure_from_the_learned_potential": {"cubic_cell_side_angstrom": 10.519, "positions_angstrom": {"Mg": [[7.368, 4.395, 5.014], [0.083, 6.004, 10.007], [9.637, 1.671, 8.264], [7.72, 6.781, 6.743], [6.159, 5.022, 2.031], [1.248, 9.466, 4.527], [1.896, 8.168, 10.098], [2.374, 5.292, 4.261], [7.104, 0.965, 7.494], [2.919, 3.796, 8.38], [0.705, 4.999, 2.118], [7.575, 0.523, 1.588]], "Ni": [[3.467, 9.885, 5.633], [3.484, 4.594, 1.969], [7.935, 3.276, 1.482], [2.382, 6.855, 1.928], [6.257, 2.313, 3.075], [5.408, 2.772, 8.778], [3.079, 8.101, 7.523], [9.717, 9.592, 2.953], [10.119, 6.577, 7.478], [5.5, 8.346, 4.825], [1.581, 1.744, 8.874], [1.975, 2.665, 3.332], [7.157, 9.244, 6.302], [10.163, 1.261, 0.237], [0.552, 0.167, 6.658], [4.574, 0.669, 0.934], [0.352, 4.0, 8.63], [9.111, 9.236, 7.679], [1.446, 9.1, 1.944], [1.815, 6.272, 8.314], [4.081, 1.579, 6.925], [5.473, 5.922, 5.563], [10.348, 7.39, 1.462], [7.643, 8.901, 3.919], [8.828, 4.896, 3.039], [8.804, 2.244, 5.849], [1.461, 7.132, 5.916], [8.446, 5.663, 0.715], [5.745, 5.257, 8.066], [2.895, 3.398, 5.754], [7.752, 2.15, 9.846], [2.157, 0.321, 0.254], [2.5, 5.397, 10.492], [9.842, 5.855, 5.115], [1.143, 4.876, 6.483], [7.592, 0.675, 4.274], [10.245, 2.758, 2.187], [4.735, 3.989, 4.149], [4.769, 4.786, 10.312], [9.741, 8.212, 5.504], [6.07, 9.058, 0.598], [5.786, 2.712, 0.696], [2.933, 0.362, 2.823], [10.479, 1.227, 4.302], [2.511, 10.234, 8.052], [4.312, 8.95, 9.547], [8.015, 8.036, 1.551], [6.526, 6.81, 9.874], [6.055, 0.444, 9.662], [3.381, 8.514, 3.424], [1.219, 3.245, 0.291], [7.381, 3.509, 7.479], [0.338, 10.059, 9.18], [8.557, 5.242, 8.774], [7.05, 6.576, 3.858], [5.42, 10.224, 3.069], [6.25, 2.263, 5.545], [4.186, 1.615, 4.438], [4.512, 6.384, 3.382], [0.746, 2.582, 6.598], [10.469, 3.671, 4.54], [0.81, 7.273, 3.632], [4.456, 7.023, 0.848], [5.414, 7.6, 7.431], [8.807, 7.791, 9.715], [5.023, 9.976, 7.518], [8.38, 10.287, 9.735], [3.443, 2.74, 0.12], [3.523, 5.677, 6.818]], "Si": [[4.066, 6.599, 9.074], [9.905, 9.423, 0.643], [6.849, 8.885, 8.722], [9.133, 7.209, 3.394], [4.079, 2.441, 2.33], [0.805, 0.796, 2.176], [5.591, 0.083, 5.334], [3.624, 7.458, 5.431], [2.148, 1.299, 5.365], [9.111, 10.347, 5.586], [6.909, 4.311, 9.905], [5.005, 3.785, 6.549], [8.564, 2.57, 3.565], [3.711, 9.189, 1.304], [5.867, 8.014, 2.546], [9.523, 3.559, 10.473], [9.476, 4.256, 6.82], [3.896, 1.019, 9.197], [0.782, 8.531, 7.555]]}}, "structure_relaxed_by_dft": {"cubic_cell_side_angstrom": 10.495, "positions_angstrom": {"Mg": [[7.362, 4.36, 4.988], [0.088, 5.977, 10.007], [9.62, 1.671, 8.227], [7.692, 6.758, 6.751], [6.172, 4.983, 2.035], [1.181, 9.47, 4.499], [1.874, 8.14, 10.105], [2.457, 5.338, 4.255], [7.079, 0.936, 7.485], [2.926, 3.778, 8.367], [0.773, 4.975, 2.104], [7.474, 0.481, 1.565]], "Ni": [[3.43, 9.852, 5.622], [3.509, 4.593, 1.988], [7.94, 3.243, 1.451], [2.42, 6.849, 1.924], [6.265, 2.32, 3.059], [5.381, 2.753, 8.763], [3.079, 8.098, 7.608], [9.674, 9.691, 2.906], [10.11, 6.574, 7.443], [5.526, 8.324, 4.774], [1.572, 1.751, 8.835], [1.968, 2.669, 3.395], [7.153, 9.217, 6.257], [10.11, 1.255, 0.249], [0.529, 0.208, 6.631], [4.493, 0.637, 0.938], [0.364, 4.041, 8.556], [9.084, 9.22, 7.634], [1.415, 9.076, 1.959], [1.807, 6.241, 8.303], [4.08, 1.573, 6.914], [5.459, 5.881, 5.538], [10.352, 7.35, 1.471], [7.648, 8.894, 3.853], [8.833, 4.896, 2.985], [8.795, 2.229, 5.816], [1.513, 7.202, 5.892], [8.403, 5.636, 0.695], [5.746, 5.233, 8.057], [2.906, 3.409, 5.729], [7.735, 2.118, 9.796], [2.077, 0.305, 0.249], [2.508, 5.346, 10.462], [9.69, 5.854, 5.118], [1.135, 4.931, 6.386], [7.543, 0.671, 4.251], [10.25, 2.775, 2.158], [4.753, 3.972, 4.13], [4.794, 4.771, 10.299], [9.694, 8.196, 5.465], [6.036, 8.987, 0.563], [5.772, 2.661, 0.698], [2.907, 0.35, 2.878], [10.483, 1.267, 4.301], [2.472, 10.232, 8.006], [4.158, 9.109, 9.635], [8.032, 8.029, 1.496], [6.535, 6.803, 9.808], [6.032, 0.431, 9.657], [3.266, 8.43, 3.547], [1.179, 3.24, 0.222], [7.374, 3.467, 7.47], [0.313, 10.038, 9.15], [8.559, 5.221, 8.743], [7.084, 6.541, 3.877], [5.359, 10.161, 3.077], [6.249, 2.24, 5.534], [4.179, 1.611, 4.441], [4.564, 6.378, 3.35], [0.75, 2.629, 6.55], [10.4, 3.718, 4.507], [0.814, 7.21, 3.645], [4.491, 6.993, 0.837], [5.4, 7.553, 7.409], [8.821, 7.768, 9.647], [5.0, 9.917, 7.526], [8.359, 10.248, 9.718], [3.406, 2.749, 0.151], [3.52, 5.65, 6.837]], "Si": [[4.068, 6.591, 9.083], [9.901, 9.368, 0.623], [6.844, 8.866, 8.682], [9.13, 7.217, 3.351], [4.064, 2.424, 2.338], [0.824, 0.813, 2.165], [5.549, 0.067, 5.351], [3.715, 7.459, 5.539], [2.164, 1.286, 5.409], [9.078, 10.339, 5.559], [6.91, 4.278, 9.884], [5.016, 3.766, 6.546], [8.554, 2.552, 3.525], [3.691, 9.109, 1.424], [5.913, 7.981, 2.521], [9.474, 3.554, 10.372], [9.438, 4.253, 6.788], [3.863, 1.018, 9.193], [0.775, 8.521, 7.545]]}}, "run_times": ["tight r²SCAN relaxation in our DFT code, 6 runs (100 atoms): 26 to 50 s each on 16 vCPUs (AMD EPYC).", "r²SCAN relaxations in our DFT code at a strain of each sign, 18 runs (100 atoms): 37 to 150 s each on 16 vCPUs (AMD EPYC)."]}